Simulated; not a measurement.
{"series": "Responses to fields and strains: ZrO2 with 2 X on cation sites and 2 anion vacancies, in a cell of 32 formula units, as a (111) film at -2% strain", "what_changes": "the element X", "about": "These values are gathered from the members' own records, and the series may have further members that aren't given here. A pair of members is compared in the methods that have both. The methods disagree on it if two put it in opposite orders, each by more than any stated margin, and it's otherwise too close to tell if one is within that margin. Signs are counted likewise. A percentage is null where the mean size is within the margin. Agreement between methods doesn't show that they're right.", "quantities": [{"quantity": "the polar phase's static permittivity normal to the film", "methods_and_checks": ["DFT, for one domain at 0 K, from structures that the learned potential PET-MAD proposed. Each functional has its own relaxations. Against measurements, the static permittivity of stress-free cells in r²SCAN+rVV10 had errors of −31 to +145% (8 values) in HfO2 and its alloys and −11 to +27% (6 values) in ZrO2 and its alloys."], "members": [{"member": "Sr", "note": "In LDA the polar cell lies 30% of the way from the pure phase to the tetragonal phase, so its piezoelectric constants can be far from an undistorted one's.", "r²SCAN+rVV10": 30.0, "r²SCAN": 30.4, "PBEsol": 32.3, "LDA": 32.1}, {"member": "Mg", "note": "No value in r²SCAN+rVV10. It relaxed to a structure nearer to the tetragonal phase."}, {"member": "Ca", "note": "No value in r²SCAN+rVV10. It relaxed to a structure nearer to the cubic phase."}, {"member": "Ba", "r²SCAN+rVV10": 28.6, "r²SCAN": 29.9, "PBEsol": 32.1, "LDA": 27.1}], "agreement": {"margin": 0.3, "all methods": {"on_each_member's_sign": {"agree": 2, "disagree": 0}, "on_each_pair's_order": {"agree": 0, "disagree": 0, "too_close_to_tell": 1}}, "r²SCAN against r²SCAN+rVV10": {"on_each_member's_sign": {"agree": 2, "disagree": 0}, "on_each_pair's_order": {"agree": 1, "disagree": 0}, "mean_difference": 0.85, "mean_absolute_difference_as_percent_of_the_mean_size": 2.9, "mean_absolute_difference_in_changes_between_members_as_percent_of_their_mean_size": 64.3}, "PBEsol against r²SCAN+rVV10": {"on_each_member's_sign": {"agree": 2, "disagree": 0}, "on_each_pair's_order": {"agree": 0, "disagree": 0, "too_close_to_tell": 1}, "mean_difference": 2.9, "mean_absolute_difference_as_percent_of_the_mean_size": 9.9, "mean_absolute_difference_in_changes_between_members_as_percent_of_their_mean_size": 85.7}, "LDA against r²SCAN+rVV10": {"on_each_member's_sign": {"agree": 2, "disagree": 0}, "on_each_pair's_order": {"agree": 1, "disagree": 0}, "mean_difference": 0.3, "mean_absolute_difference_as_percent_of_the_mean_size": 6.1, "mean_absolute_difference_in_changes_between_members_as_percent_of_their_mean_size": 257.1}}}, {"quantity": "the polar phase's e33, in C/m²", "methods_and_checks": ["DFT, for one domain at 0 K, from structures that the learned potential PET-MAD proposed. Each functional has its own relaxations. Signs are for an axis along the polarisation, as counted from the fluorite structure. This quantity wasn't checked against measurements in HfO2 or ZrO2."], "members": [{"member": "Sr", "note": "In LDA the polar cell lies 30% of the way from the pure phase to the tetragonal phase, so its piezoelectric constants can be far from an undistorted one's.", "r²SCAN": -1.4, "PBEsol": -1.56, "LDA": -0.71}, {"member": "Mg", "note": "No value in r²SCAN+rVV10. It relaxed to a structure nearer to the tetragonal phase."}, {"member": "Ca", "note": "No value in r²SCAN+rVV10. It relaxed to a structure nearer to the cubic phase."}, {"member": "Ba", "r²SCAN": -2.26, "PBEsol": -2.93, "LDA": -3.01}]}, {"quantity": "the polar phase's d33 with its plane clamped, in pm/V", "methods_and_checks": ["DFT, for one domain at 0 K, from structures that the learned potential PET-MAD proposed. Each functional has its own relaxations. Signs are for an axis along the polarisation, as counted from the fluorite structure. This quantity wasn't checked against measurements in HfO2 or ZrO2."], "members": [{"member": "Sr", "note": "In LDA the polar cell lies 30% of the way from the pure phase to the tetragonal phase, so its piezoelectric constants can be far from an undistorted one's.", "r²SCAN": -6.52, "PBEsol": -6.6, "LDA": -2.23}, {"member": "Mg", "note": "No value in r²SCAN+rVV10. It relaxed to a structure nearer to the tetragonal phase."}, {"member": "Ca", "note": "No value in r²SCAN+rVV10. It relaxed to a structure nearer to the cubic phase."}, {"member": "Ba", "r²SCAN": -12.11, "PBEsol": -16.48, "LDA": -8.8}]}, {"quantity": "the tetragonal phase's static permittivity normal to the film, with its fourfold axis at about 55° to the film's normal", "methods_and_checks": ["DFT, for one domain at 0 K, from structures that the learned potential PET-MAD proposed. Each functional has its own relaxations. Against measurements, the static permittivity of stress-free cells in r²SCAN+rVV10 had errors of −31 to +145% (8 values) in HfO2 and its alloys and −11 to +27% (6 values) in ZrO2 and its alloys."], "members": [{"member": "Sr", "note": "In r²SCAN+rVV10, r²SCAN and PBEsol the tetragonal cell has distorted with the cell's own period, and only 49 to 71% of the Hf and Zr that could have eight bonds keep them. That can halve its permittivity. The other methods are in a less distorted form. The tetragonal phase's ions don't respond linearly to fields of ±1 MV/cm in r²SCAN+rVV10, so its linear values may hold only for much smaller ones.", "r²SCAN+rVV10": 35.6, "r²SCAN": 28.2, "PBEsol": 80.9, "LDA": 34.7}, {"member": "Mg", "r²SCAN+rVV10": 37.5, "r²SCAN": 42.3, "PBEsol": 39.8}, {"member": "Ca", "note": "In every method the tetragonal cell has distorted with the cell's own period, and only 58% of the Hf and Zr that could have eight bonds keep them. That can halve its permittivity.", "r²SCAN+rVV10": 37.2, "r²SCAN": 40.0, "PBEsol": 40.8}, {"member": "Ba", "note": "In every method the tetragonal cell has distorted with the cell's own period, and only 22 to 62% of the Hf and Zr that could have eight bonds keep them. That can halve its permittivity.", "r²SCAN": 32.2, "PBEsol": 35.8, "LDA": 35.4}]}]}